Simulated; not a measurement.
{"formula": "ZnFeGe2O6", "space_group": "P2_1/c", "property": "altermagnetism and spin splitting", "method": {"name": "r²SCAN+U (U = 2.5 eV on Fe)", "program": "dft", "known_error": "Its classing of a given order agreed with a second analysis for all 137 antiferromagnets in our tests, so it is as sure as the calculated order and structure."}, "notes": ["The remaining notes are on the crystal's structure and ground state.", "In our tests on oxides, the gap in r²SCAN with a U missed measured ones by 0.5 eV on average, and was about as often too wide as too narrow.", "r²SCAN+U can choose the wrong magnetic order, or give one to a crystal that really has none."], "values": {"is_altermagnet": false, "largest_spin_moment_within_a_sphere_μB": 3.45, "best_other_order_less_best_altermagnet_meV_per_magnetic_atom": -5.9}, "structure": {"cell": {"a": 9.703, "b": 9.204, "c": 5.431, "beta": 103.61}, "sites": [["Zn", "4e", 0.2437, 0.002, 0.4589], ["Fe", "4e", 0.2475, 0.6546, 0.4662], ["Ge", "4e", 0.058, 0.1647, 0.8155], ["Ge", "4e", 0.4522, 0.1587, 0.2555], ["O", "4e", 0.1108, 0.1827, 0.1534], ["O", "4e", 0.1278, 0.6663, 0.7587], ["O", "4e", 0.1416, 0.0147, 0.7282], ["O", "4e", 0.364, 0.6604, 0.1811], ["O", "4e", 0.3691, 0.5087, 0.7111], ["O", "4e", 0.3813, 0.2153, 0.514]], "relaxed_in": "r²SCAN+U (U = 2.5 eV on Fe)", "starting_structure": "a calculated one from the Materials Project"}, "ground_state": {"method": "r²SCAN+U", "program": "dft", "energy_above_hull_meV_per_atom": 29, "magnetic_order": "antiferromagnetic"}, "notes_on_the_results": {"notes": ["In the calculated order, spins are parallel out to 5.43 Å, and opposed in all of the Fe–Fe pairs at 5.60 Å and in all at 5.67 Å. The real crystal's pattern can be another.", "It isn't an altermagnet, since an inversion takes one spin's atoms to the other's, which makes the two spins' bands the same at every k-point. Of the orders that were searched, the best altermagnet lies 5.9 meV per Fe higher. That compares the best order of each sort on the structure and k-points of the search's rougher runs, and so leaves out what each gains by relaxing."]}}